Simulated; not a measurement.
{"formula": "CaC2O4", "space_group": "C2/m", "property": "relaxed structure and formation energy", "method": {"name": "r²SCAN", "program": "dft", "known_error": "On oxides and halides in our tests, it missed measured formation enthalpies by 0.07 eV per atom and volumes by 1% on average. Its competing phases and elements may have used any of our builds. Put on one zero, their energies agreed within 0.13 meV per atom in nine of ten, but about one magnetic run in fifty ended in another state."}, "notes": ["A learned potential took the relaxation's first steps, and DFT finished it. No distortion of lower symmetry was looked for, except any that an order of spins or orbitals brings, so the crystal may be unstable against one.", "The hull is built from a list of measured and predicted phases of these elements, in the same method. Most of those were relaxed by a learned potential and then loosely by DFT, which in a few left the potential's cell as it was.", "A label such as C1 counts that element's sites, in the structure's order.", "The formation energy is relative to fcc Ca, graphite and O₂ molecules.", "The gap in r²SCAN is typically 20 to 30% too narrow, by our tests."], "values": {"formation_energy_eV_per_atom": -1.96, "energy_above_hull_meV_per_atom": 70, "cohesive_energy_eV_per_atom": 6.06, "band_gap_eV": 3.6, "gap_is_direct": false, "least_direct_gap_eV": 3.72, "density_g_per_cm3": 1.94, "volume_Å3_per_atom": 15.62, "magnetic_order": "none", "dimensions_of_bonding": 3, "is_polar": false, "nearest_neighbours_Å": {"C–O": 1.24, "Ca–O": 2.33}, "neighbours": {"Ca": "7 O at 2.33 to 2.44 Å", "C1": "2 O at 1.25 Å (127° apart) and 1 C at 1.56 Å", "C2": "2 O at 1.24 and 1.26 Å (126° apart) and 1 C at 1.56 Å", "O1": "1 C at 1.26 Å and 2 Ca at 2.33 and 2.40 Å", "O2": "1 C at 1.24 Å and 1 Ca at 2.33 Å", "O3": "1 C at 1.25 Å and 2 Ca at 2.41 and 2.44 Å"}, "shortest_distances_of_other_pairs_Å": {"Ca–Ca": 3.6}, "lowest_mixture_of_other_formulas": [{"formula": "CaCO3", "space_group": "R-3c", "share_of_atoms": 0.714, "formation_energy_eV_per_atom": -2.433, "structure_is_from": "the Materials Project"}, {"formula": "CO2", "space_group": "Pa-3", "share_of_atoms": 0.214, "formation_energy_eV_per_atom": -1.365, "structure_is_from": "the Materials Project"}, {"formula": "C", "share_of_atoms": 0.071}], "energy_above_that_mixture_meV_per_atom": 70}, "measured": ["Measured on CaC2O4 (phase not stated): formation enthalpy -1360.6 kJ/mol (single crystal, 298 K).", "Measured on CaC2O4 (phase not stated): formation enthalpy -1360.6 kJ/mol, or -2.0145 eV/atom (single crystal, 298 K)."], "structure": {"cell": {"a": 9.752, "b": 7.369, "c": 6.215, "beta": 101.65}, "sites": [["Ca", "4i", 0.1789, 0, 0.9661], ["C", "4g", 0, 0.3942, 0], ["C", "4i", 0.0695, 0, 0.4559], ["O", "4i", 0.0547, 0, 0.2492], ["O", "4i", 0.182, 0, 0.5917], ["O", "8j", 0.1122, 0.3182, 0.9818]], "relaxed_in": "r²SCAN", "before_relaxation": {"source": "a calculated one from the Open Quantum Materials Database", "space_group": "C2/m", "cell": {"a": 9.7, "b": 7.279, "c": 6.156, "beta": 101.07}, "sites": [["Ca", "4i", 0.1797, 0, 0.964], ["C", "4g", 0, 0.3936, 0], ["C", "4i", 0.0699, 0, 0.4545], ["O", "4i", 0.0547, 0, 0.2449], ["O", "4i", 0.1848, 0, 0.5891], ["O", "8j", 0.1136, 0.3159, 0.9813]]}}, "notes_on_the_results": {"notes": ["Through its 7 O, Ca shares edges with 3 Ca. That count leaves out C.", "Another structure of this formula, one from the Materials Project in space group Pmna, lies 1 meV per atom below the crystal, which counts as a tie, and has nearly the same volume.", "No moments survive from a start with parallel spins.", "The band gap is indirect, from the zone-boundary point k = (1, 0, 0) to a point near k = (0.04, 0.4, −0.49). The least direct gap lies at a point near k = (0.02, 0.41, 0.49). Here k is in the reciprocal axes of the conventional cell."]}, "run_times": {"relaxation_and_ground_state": ["The learned potential PET-MAD, first guess at the structure, which DFT may not use (14 atoms): 14 s on 4 vCPUs (AMD EPYC).", "r²SCAN single point, 2 runs (14 atoms): 14 s (45 k-points, spin-polarised) and 17 s (180 k-points) on 4 vCPUs (AMD EPYC).", "r²SCAN relaxation (14 atoms, 45 k-points, 6 steps): 9 s on 16 vCPUs (AMD EPYC).", "r²SCAN single point with band energies (14 atoms, 45 k-points, bands at 117 k-points): 6 s on 16 vCPUs (AMD EPYC).", "r²SCAN single point with band energies, 2 runs (14 atoms, 45 k-points): 9 s (bands at 15 k-points) and 15 s (bands at 38 k-points) on 4 vCPUs (AMD EPYC).", "Together these used 8.6 vCPU-minutes."]}}